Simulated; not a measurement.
{"formula": "SrFeF5", "space_group": "Immm", "property": "band gap", "method": {"name": "HSE06, without phonons or spin–orbit coupling", "program": "dft", "known_error": "In our tests on 44 magnetic insulators of 3d metals, HSE06 missed the measured gap, mostly an edge of absorption, by 0.7 eV on average, and was usually too wide."}, "notes": ["Whether the gap is direct is judged in the zone of the magnetic cell, which is twice as large as the crystal's primitive cell and folds its bands.", "Excitations within a partly filled d shell can absorb light far below this gap.", "The remaining notes are on the crystal's structure and ground state.", "r²SCAN+U can choose the wrong magnetic order, or give one to a crystal that really has none."], "structure": {"cell": {"a": 3.977, "b": 6.771, "c": 8.512}, "sites": [["Sr", "2a", 0, 0, 0], ["Fe", "2c", 0.5, 0.5, 0], ["F", "2d", 0.5, 0, 0.5], ["F", "4h", 0, 0.2882, 0.5], ["F", "4i", 0, 0, 0.2782]], "relaxed_in": "r²SCAN+U (U = 2.5 eV on Fe)", "starting_structure": "a calculated one from the Open Quantum Materials Database"}, "values": {"band_gap_eV": 5.0, "gap_type": "direct", "least_direct_gap_eV": 5.0, "sizes_of_the_largest_moments_within_atomic_spheres_μB": {"Fe": 4.09, "F": 0.11}}, "ground_state": {"method": "r²SCAN+U", "program": "dft", "energy_above_hull_meV_per_atom": 45, "band_gap_eV": 3.68, "magnetic_order": "antiferromagnetic"}, "notes_on_the_results": {"notes": ["The remaining notes are on the crystal's structure and ground state.", "The crystal's relaxation began in space group C2/m with 7 atoms in the primitive cell, and ended within 0.03 Å of the higher symmetry of space group Immm.", "The crystal lies 45 meV per atom above another structure of this formula, a measured one (COD 1525539) in space group P2_1/c."]}, "run_times": {"this_property": ["HSE06 single point with band energies (14 atoms, 36 k-points, bands at 8 k-points, spin-polarised): 21 s on 16 vCPUs (AMD EPYC)."]}}